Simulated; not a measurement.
{"formula": "CaSi2B2O8", "space_group": "P-1", "property": "surface energy and band edges", "of": {"face": "(0 0 1)", "termination": "O, with O at 0.18 Å and O at 0.26 Å beneath it as cut"}, "method": {"name": "r²SCAN on a slab, with HSE06 for the band edges that are marked so", "program": "dft", "known_error": "In our tests on ten faces, ionisation energies were on average 0.4 eV off in HSE06 and 0.8 in r²SCAN, and up to 1.1 and 1.7 too low (MgO), and seven faces' affinities 0.3 and 0.4 eV off on average, and up to 0.9 and 1.2; the surface energy is untested."}, "notes": ["The band edges are the crystal's own, and leave out the face's states in the gap.", "The cut breaks 12.5 Ca–O (2.53 to 2.71 Å) and 6.3 Si–O (1.72 Å) bonds per nm², for the two new faces together.", "The slab is bare and stoichiometric. A learned potential (PET-OMat) chose its cut and starting positions, from which r²SCAN relaxed it, with its middle held. A reconstruction may have been missed.", "The remaining notes are on the crystal's structure and ground state.", "The gap in r²SCAN is typically 20 to 30% too narrow, by our tests."], "caution": "Some of these results are doubtful; see the notes after them.", "values": {"surface_energy_J_per_m2": 1.17, "ionisation_energy_eV": 7.82, "electron_affinity_eV": 1.08, "ionisation_energy_hse06_eV": 8.62, "electron_affinity_hse06_eV": 0.59, "gap_at_face_eV": 4.62, "filled_surface_states_above_valence_top_eV": 0.18, "empty_surface_states_below_conduction_bottom_eV": 1.94, "tensile_surface_stress_averaged_over_directions_N_per_m": 3.3, "outer_atoms_move_out_from_slab_middle_A": {"O": -0.14}}, "structure": {"cell": {"a": 5.65, "b": 5.676, "c": 7.011, "alpha": 104.13, "beta": 90.91, "gamma": 95.82}, "sites": [["Ca", "2i", 0.0822, 0.3171, 0.2211], ["Si", "2i", 0.3152, 0.8254, 0.5109], ["Si", "2i", 0.4344, 0.9054, 0.1564], ["B", "2i", 0.0576, 0.2036, 0.7691], ["B", "2i", 0.3829, 0.5268, 0.7759], ["O", "2i", 0.0406, 0.7621, 0.4113], ["O", "2i", 0.1295, 0.8798, 0.109], ["O", "2i", 0.1906, 0.4353, 0.8792], ["O", "2i", 0.2422, 0.0202, 0.7376], ["O", "2i", 0.3014, 0.5797, 0.6021], ["O", "2i", 0.3873, 0.074, 0.3947], ["O", "2i", 0.4276, 0.6434, 0.2571], ["O", "2i", 0.4897, 0.2103, 0.0829]], "relaxed_in": "r²SCAN", "starting_structure": "a calculated one from the Materials Cloud three-dimensional crystals database, as copied in the data set Massive Atomic Diversity", "slab": {"atoms": 78, "thickness_A": 20.4, "surface_cell": {"a": 5.65, "b": 5.68, "gamma": 95.8}}}, "ground_state": {"method": "r²SCAN", "program": "dft", "energy_above_hull_meV_per_atom": 159, "magnetic_order": "none"}, "notes_on_the_results": {"notes": ["The gap is wider than any in our tests, so the band edges may be off by more than in those.", "Another cut of this face gives 1.2 J/m².", "The remaining notes are on the crystal's structure and ground state.", "The crystal lies 159 meV per atom above another structure of this formula, a measured one (COD 9011472) in space group Pnma."]}, "run_times": {"this_property": ["The learned potential PET-OMat, first guess at the structure, which DFT may not use (26 atoms): 10 s on 4 vCPUs (AMD EPYC).", "The learned potential PET-OMat, screening and relaxations of candidate slabs, 4 runs: from 4.1 min (at most 128 atoms, 1 face) to 21 min (at most 128 atoms, 14 faces) on 16 vCPUs (AMD EPYC), summing to 37 min.", "r²SCAN relaxation in a fixed cell, 8 runs (9 k-points, cell with vacuum): from 15 s (52 atoms, 7 steps) to 60 s (130 atoms, 8 steps) on 16 vCPUs (AMD EPYC), summing to 4.2 min.", "r²SCAN single point, 14 runs: from 6 s (26 atoms, 60 k-points) to 40 s (130 atoms, 9 k-points, cell with vacuum) on 16 vCPUs, summing to 4.1 min.", "r²SCAN single point (26 atoms, 54 k-points): 13 s on 4 vCPUs (AMD EPYC).", "r²SCAN single point with band energies, 4 runs (cell with vacuum): from 54 s (78 atoms, 12 k-points, bands at 29 k-points) to 95 s (130 atoms, 9 k-points, bands at 20 k-points) on 16 vCPUs (AMD EPYC), summing to 4.7 min.", "r²SCAN single point with band energies, 2 runs (26 atoms, bands at 1 k-point): 11 s (30 k-points) and 14 s (40 k-points) on 4 vCPUs (AMD EPYC).", "HSE06 single point with band energies (26 atoms, 30 k-points, bands at 6 k-points): 21 s on 16 vCPUs (AMD EPYC).", "HSE06 single point, 4 runs (cell with vacuum): from 39 s (52 atoms, 9 k-points) to 62 s (78 atoms, 4 k-points) on 16 vCPUs (AMD EPYC), summing to 3.2 min.", "Together these used 14 vCPU-hours.", "These runs were for 4 cuts of its faces together."]}}